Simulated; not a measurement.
{"formula": "MgGeAs2", "space_group": "I-42d", "property": "lattice thermal conductivity", "of": {"temperature_K": 300}, "method": {"name": "the phonons' Boltzmann equation with three-phonon, four-phonon and isotope scattering, and wave-like tunnelling between branches, on forces from r²SCAN", "program": "The DFT code, phono3py 4.13 and FourPhonon 1.3, with our own scripts for the force constants", "known_error": "In our test of r²SCAN near 300 K on 44 crystals that are bonded in three dimensions, it lay typically 13% above single crystals' measured values and 50% above polycrystals', and one in ten was off by a factor of 2."}, "notes": ["The crystal is taken as perfectly ordered, and any mixing of its elements on one kind of site, as in a solid solution, would usually lower the conductivity, and greatly if their masses differ widely.", "The conductivity is a mean over directions, for the perfect lattice as it is at 0 K, whether or not that survives to this temperature.", "The force constants were fitted to the forces in 140 randomly displaced supercells, with Born charges found by perturbation theory with r²SCAN.", "The strongest bonds set the cubic forces' share, which says little of a loosely held atom.", "The carriers' medians are weighted by the heat that each mode carries, and that of the free path needn't be the product of the other two. These medians follow whichever modes still carry the heat, so more scattering can raise them.", "Branches are counted from the lowest at each wavevector.", "The phonons' mesh has 1,210 wavevectors, and a listed mode's share of the heat is that of all its equivalent wavevectors together. The modes nearest Γ also stand for the longer waves that the mesh misses, so their shares, and those of the lowest frequencies, depend on the mesh.", "Tunnelling between branches is in the conductivity, and is left out of the shares of the heat and of the medians. Tunnelling isn't calculated again for any figure in grains, with one isotope or without four-phonon scattering.", "The grains' walls are taken to scatter every phonon.", "Wavevectors q are in the reciprocal axes of the conventional cell.", "The remaining notes are on the crystal's structure and ground state.", "The gap in r²SCAN is typically 20 to 30% too narrow, by our tests."], "structure": {"cell": {"a": 5.963, "c": 11.097}, "sites": [["Mg", "4a", 0, 0, 0], ["Ge", "4b", 0, 0, 0.5], ["As", "8d", 0.2753, 0.25, 0.125]], "relaxed_in": "r²SCAN", "starting_structure": "a calculated one from the Materials Project"}, "values": {"conductivity_W_per_m_K": 16, "conductivity_by_axis_W_per_m_K": {"a": 15, "b": 15, "c": 17}, "isotopically_pure_conductivity_W_per_m_K": 16, "conductivity_in_100_nm_grains_W_per_m_K": 6.8, "lattice_thermal_diffusivity_mm2_per_s": 10, "isochoric_heat_capacity_MJ_per_m3_K": 1.55, "heat_carriers": {"median_free_path_nm": 170, "median_speed_km_per_s": 2.5, "median_lifetime_ps": 65, "percent_of_heat_capacity_that_carries_half_the_heat": 1.1}, "frequency_below_which_heat_is_carried_cm-1": {"50%": 47, "90%": 104}, "percent_of_heat_by_frequency_cm-1": {"0 to 20": 11, "20 to 40": 32, "40 to 60": 26, "60 to 80": 11, "80 to 100": 9, "100 to 120": 5, "120 to 140": 3, "over 140": 4}, "percent_of_heat_by_branch": {"1": 26, "2": 30, "3": 21, "4": 2, "5": 3, "6": 4, "7 to 24": 14}, "modes_that_carry_the_most_heat": [{"branch": 3, "at": "q = (1/11, 0, 1/5)", "equivalent_wavevectors": 8, "frequency_cm-1": 39, "speed_km_per_s": 4.8, "lifetime_ps": 110, "percent_of_heat": 3.7}, {"branch": 3, "at": "q = (1/11, 0, 0)", "equivalent_wavevectors": 4, "frequency_cm-1": 24, "speed_km_per_s": 4.6, "lifetime_ps": 220, "percent_of_heat": 3.5}, {"branch": 2, "at": "q = (1/11, 0, 0)", "equivalent_wavevectors": 4, "frequency_cm-1": 16, "speed_km_per_s": 3.0, "lifetime_ps": 440, "percent_of_heat": 3.0}, {"branch": 2, "at": "q = (1/11, 0, 1/5)", "equivalent_wavevectors": 8, "frequency_cm-1": 24, "speed_km_per_s": 3.0, "lifetime_ps": 200, "percent_of_heat": 2.5}, {"branch": 1, "at": "q = (1/11, 0, 0)", "equivalent_wavevectors": 4, "frequency_cm-1": 14, "speed_km_per_s": 2.6, "lifetime_ps": 370, "percent_of_heat": 2.0}, {"branch": 3, "at": "q = (1/11, 1/11, 1/5)", "equivalent_wavevectors": 8, "frequency_cm-1": 48, "speed_km_per_s": 4.8, "lifetime_ps": 66, "percent_of_heat": 1.9}, {"branch": 2, "at": "q = (1/11, 1/11, 1/5)", "equivalent_wavevectors": 8, "frequency_cm-1": 24, "speed_km_per_s": 2.5, "lifetime_ps": 230, "percent_of_heat": 1.8}, {"branch": 2, "at": "q = (2/11, 1/11, 1/5)", "equivalent_wavevectors": 16, "frequency_cm-1": 32, "speed_km_per_s": 2.5, "lifetime_ps": 130, "percent_of_heat": 1.6}], "heat_capacity_weighted_anharmonic_linewidth_percent_of_frequency": 0.6, "cubic_forces_at_classical_thermal_displacements_percent_of_harmonic": 18, "four_phonon_percent_of_heat_carrying_phonons_scattering": 10, "tunnelling_percent_of_conductivity": 1}, "ground_state": {"method": "r²SCAN", "program": "dft", "energy_above_hull_meV_per_atom": 8, "magnetic_order": "none"}, "notes_on_the_results": {"notes": ["The conductivity would be 11% higher without four-phonon scattering, and unchanged in the relaxation-time approximation.", "Our own correction for the longest sound waves, which phono3py's mesh samples poorly, gives 11% of the conductivity.", "A separate calculation of its harmonic spectrum, by frozen waves, found no imaginary mode at its own wavevectors."]}, "run_times": {"this_property": ["Drawing of randomly displaced supercells: 1 s on 4 vCPUs (AMD EPYC).", "r²SCAN single point, 70 runs: from 12 s (24 atoms, 32 k-points) to 51 s (40 atoms, 12 k-points) on 16 vCPUs, summing to 21 min.", "r²SCAN single point, 74 runs: from 12 s (24 atoms, 9 k-points) to 56 s (40 atoms, 6 k-points) on 4 vCPUs (AMD EPYC), summing to 38 min.", "r²SCAN DFPT permittivity and Born charges with their ground state (8 atoms, 147 k-points, 256-point k-mesh for the field's response in a reduced basis): 70 s on one H100 GPU.", "r²SCAN DFPT permittivity and Born charges with their ground state (8 atoms, 432 k-points, 1,176-point k-mesh for the field's response in a reduced basis): 21 min on 16 vCPUs (AMD EPYC).", "phono3py and FourPhonon, phonon Boltzmann transport with three-phonon scattering and randomly sampled four-phonon processes, after a fit of force constants to given forces (8 atoms, 1,210 three-phonon q-points): 2.6 min on 16 vCPUs (Intel Xeon).", "Together these used 15 vCPU-hours and 70 s of an H100."]}}